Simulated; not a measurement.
{"formula": "Cr2GeC", "space_group": "P6_3/mmc", "property": "the thermal expansion, the Grüneisen parameter, and the volume and bulk modulus when warm", "method": {"name": "quasi-harmonic phonons, starting from the crystal as relaxed in r²SCAN", "program": "The DFT code; the learned potential PET-OMat", "settings": {"functional": "r2SCAN", "axes": false}, "run_in": "r²SCAN", "by_quantity": ["bulk modulus: r²SCAN, Reuss's bound at 300 K", "Grüneisen parameter: r²SCAN, quasi-harmonic to first order, at 300 K", "heat capacity: r²SCAN, quasi-harmonic to first order, at constant pressure, with the electrons' part, if any, at 300 K", "linear thermal expansion: r²SCAN, quasi-harmonic to first order, at 300 K; a mean over directions", "mean linear thermal expansion: r²SCAN, quasi-harmonic to first order; a mean over directions"], "in_general": "Phonons at a few wavevectors are calculated with the crystal pulled and pushed, after relaxing it in the chosen functional. Grüneisen's relation gives the expansion, at the volume of 0 K. Further anharmonicity and magnetic disorder are left out. For 50 simple crystals at 300 K, PBEsol and r²SCAN were typically 5–10% off measurement, and one time in ten a quarter off (Adachi, 2009; Corruccini and Gniewek, 1961; others). The DFT code gives the forces and stresses. Our own scripts take the compliance and the phonons by finite differences, and sum over the modes. Learned potentials, on structures that they relaxed, usually guide the choice of wavevectors and swelling.", "caveats": ["Learned potentials only chose its wavevectors and screened its stability.", "This first-order formula was chosen here over the full quasi-harmonic one because it matched measured expansions better, and this crystal may have been among those compared."]}, "notes": ["Thermal expansion, quasi-harmonic to first order, in the DFT code with r²SCAN. The phonons are frozen waves at 2 special wavevectors, in supercells of up to 32 atoms, with the crystal pulled and pushed by up to 0.8%. The wavevectors were chosen by the learned potential PET-OMat, which gives 9.8 × 10⁻⁶/K for the mean coefficient, on a structure that the potential relaxed and DFT didn't. In our tests such a set typically missed a denser one's mean coefficient by 1%, and one time in ten by 4%."], "structure": {"cell": {"a": 3.024, "c": 12.039}, "sites": [["Cr", "4f", "1/3", "2/3", 0.585], ["Ge", "2c", "1/3", "2/3", 0.25], ["C", "2a", 0, 0, 0]], "relaxed_in": "r²SCAN", "starting_structure": "a calculated one from the Materials Project"}, "values": {"mean_linear_thermal_expansion_at_300_K_by_r²SCAN_in_10⁻⁶/K": 10.4, "mean_linear_thermal_expansion_from_300_to_1000_K_by_r²SCAN_in_10⁻⁶/K": 10.4, "mean_Grüneisen_parameter_at_300_K_by_r²SCAN": 1.21, "thermal_pressure_coefficient_at_300_K_by_r²SCAN_in_MPa/K": 3.54, "Reuss_bulk_modulus_at_300_K_by_r²SCAN_in_GPa": "112.5 (and 113.9 at 0 K without vibrations)", "heat_capacity_at_constant_pressure_at_300_K_by_r²SCAN_in_J/(K·mol_of_atoms)": 21.2, "volume_at_300_K_with_vibrations_by_r²SCAN_in_Å³_per_atom": "12.06 (and 11.92 without them)", "mean_linear_thermal_expansion_at_300_K_in_the_full_quasi-harmonic_approximation_by_r²SCAN_in_10⁻⁶/K": 10.9, "share_of_the_positive_part_of_the_expansion_at_300_K_that_modes_with_a_negative_Grüneisen_parameter_cancel_by_r²SCAN_in_%": 2}, "notes_on_the_results": {"notes": ["At 300 K the mean linear coefficient is 10.4 × 10⁻⁶/K. The mean coefficient is 6.8 at 100 K, 9.6 at 200 K, 10.6 at 400 K, 10.6 at 500 K, 10.4 at 700 K, 9.8 at 1000 K and 9.1 at 1300 K, and averages 10.4 from 300 to 1000 K. The modes and the stiffness are kept as at 0 K, so a real crystal's coefficient usually rises further when hot.", "At 300 K the coefficient is the mean Grüneisen parameter, 1.21, times the heat capacity, 2.93 J/(K cm³), over three times the bulk modulus, 113.3 GPa by Reuss's bound, all at the volume that zero-point motion gives at 0 K. The first two multiply to the thermal pressure coefficient, by which the pressure rises at fixed volume: 3.54 MPa/K. The full quasi-harmonic approximation, which lets the crystal soften as it swells and here, as a simplification, takes each frequency as a straight line in the strain, gives 10.9 × 10⁻⁶/K, which is no surer.", "The lowest third of the modes, at 136 cm⁻¹ on average and with 62% of their kinetic energy on Ge, have a Grüneisen parameter of 2.09, and add 6.9 × 10⁻⁶/K to the mean coefficient. For the middle third (236 cm⁻¹, 85% on Cr) those are 0.98 and 3.0, and for the highest (526 cm⁻¹, 70% on C) 0.61 and 1.2. In our test, a finer set of wavevectors typically moved such a parameter by under 0.1, but by up to 0.4, and a frequency by up to 6%. The electrons add −0.7 × 10⁻⁶/K to the mean coefficient. Modes with a negative Grüneisen parameter cancel 2% of what the rest adds.", "Zero-point motion changes the static crystal's volume by +0.56%, and warming to 300 K by a further +0.65%, which makes 12.06 Å³ per atom. That takes the bulk modulus from the static crystal's 113.9 GPa to 112.5. The heat capacity at 300 K is 21.0 J/(K·mol of atoms) at constant volume, and 21.2 at constant pressure. Of each, 0.5 is the electrons'.", "The calculated modes' frequencies follow, in cm⁻¹ at the volume of 0 K, with each one's Grüneisen parameter under an even pressure in brackets. At q = (1/4, 0, 0), which stands for 50.0% of the zone: 80 (2.04), 91 (2.81), 100 (3.02), 112 (1.35), 132 (2.89), 140 (0.41), 150 (0.37), 158 (1.81), 185 (1.87), 191 (1.45), 192 (−0.24), 220 (0.01), 238 (0.61), 244 (0.97), 260 (1.04), 282 (0.84), 302 (1.31), 304 (0.98), 480 (−1.16), 499 (0.00), 638 (0.24), 645 (0.57), 664 (0.52), 665 (0.60). At q = (1/4, 1/4, 0), which stands for 50.0% of the zone: 108 (3.67), 110 (4.38), 126 (3.01), 138 (2.92), 176 (1.16), 184 (0.93), 184 (0.65), 190 (1.47), 199 (0.79), 212 (1.93), 239 (1.32), 247 (0.82), 260 (1.16), 261 (1.51), 261 (0.88), 277 (1.07), 300 (1.10), 302 (1.25), 507 (0.38), 508 (0.55), 642 (0.61), 645 (0.83), 655 (0.49), 659 (0.66). Here q is in the reciprocal axes of the conventional cell.", "In DFT the crystal is stable at the wavevectors that were calculated, near the volume that zero-point motion gives it, and hasn't been tested elsewhere. The electrons are smeared by 0.25 eV, which can hide an instability that comes from states near the Fermi level. The crystal is stable throughout the zone in the learned potential PET-OMat, on a structure that the potential relaxed and DFT didn't. Left out are defects, melting and other changes of phase, and any anharmonicity beyond the modes' shift with strain. The spins keep their order at 0 K, so what its loss does to the volume, which makes Invar and other magnets shrink, is left out too."], "on_the_method": {"caveats": ["The wavevectors were chosen by the learned potential PET-OMat, which gives 9.8 × 10⁻⁶/K for the mean coefficient, on a structure that the potential relaxed and DFT didn't. In our tests such a set typically missed a denser one's mean coefficient by 1%, and one time in ten by 4%.", "For the middle third (236 cm⁻¹, 85% on Cr) those are 0.98 and 3.0, and for the highest (526 cm⁻¹, 70% on C) 0.61 and 1.2. In our test, a finer set of wavevectors typically moved such a parameter by under 0.1, but by up to 0.4, and a frequency by up to 6%."]}}, "run_times": {"this_calculation": ["The learned potential PET-OMat, relaxation, and quasi-harmonic phonons in supercells (8-atom unit cell): 55 s on 4 vCPUs (Intel Xeon).", "r²SCAN single point, 10 runs (8 atoms, 1,024 k-points, spin-polarised): 46 to 56 s each on 4 vCPUs (Intel Xeon), summing to 8.5 min.", "r²SCAN single point, 16 runs (32 atoms, spin-polarised): from 70 s to 7.2 min (both of those: 72 k-points) on 16 vCPUs, summing to 45 min.", "Together these used 13 vCPU-hours."]}}